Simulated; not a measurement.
{"formula": "NH4W(N2H5)S4", "space_group": "Pnma", "property": "relaxed structure and formation energy", "method": {"name": "r²SCAN+rVV10", "program": "dft", "known_error": "On molecular and organic crystals with hydrogen in our tests, none with a Hubbard U, it put 14 formation energies 0.1 eV per atom below their measured enthalpies, and made volumes 5% too small, on average. Its competing phases and elements may have used any of our builds. Put on one zero, their energies agreed within 0.13 meV per atom in nine of ten, but about one magnetic run in fifty ended in another state."}, "notes": ["The values with spin–orbit coupling rest on a further run, with no atom moved. All the others leave it out.", "The hull is built from a list of measured and predicted phases of these elements, in the same method. Most of those were relaxed by a learned potential and then loosely by DFT, which in a few left the potential's cell as it was.", "In our tests the cohesive energies of 22 transition metals missed by 0.4 eV per atom on average, and a compound carries its elements' errors in proportion.", "The formation energy leaves out zero-point energy, which matters with so much hydrogen, and in our tests those of compounds rich in N–H bonds lay 0.06 to 0.19 eV per atom below their measured enthalpies.", "The cohesive energy is relative to free atoms, and not to free molecules.", "A label such as N1 counts that element's sites, in the structure's order.", "Our list of phases has no other structure of this formula, so none was compared.", "In a crystal of molecules, the gap in r²SCAN+rVV10 was typically 35 to 45% narrower than by G₀W₀ in our tests."], "structure": {"cell": {"a": 10.415, "b": 6.991, "c": 11.639}, "sites": [["W", "4c", 0.2208, 0.25, 0.0787], ["N", "4c", 0.0635, 0.25, 0.6283], ["N", "4c", 0.2118, 0.25, 0.4103], ["N", "4c", 0.3497, 0.25, 0.4126], ["H", "4c", -0.0331, 0.25, 0.6095], ["H", "4c", 0.1178, 0.25, 0.5528], ["H", "4c", 0.3905, 0.25, 0.3309], ["H", "8d", 0.0849, 0.13, 0.6749], ["H", "8d", 0.1203, 0.6318, 0.9587], ["H", "8d", 0.1856, 0.1329, 0.3632], ["S", "4c", 0.2232, 0.25, 0.8899], ["S", "4c", 0.4206, 0.25, 0.1423], ["S", "8d", 0.1207, 0.5021, 0.1439]], "relaxed_in": "r²SCAN+rVV10", "before_relaxation": {"source": "a measured one from the Crystallography Open Database", "space_group": "Pnma", "cell": {"a": 10.535, "b": 7.076, "c": 11.76}, "sites": [["W", "4c", 0.221, 0.25, 0.0791], ["N", "4c", 0.074, 0.25, 0.63], ["N", "4c", 0.214, 0.25, 0.415], ["N", "4c", 0.349, 0.25, 0.417], ["H", "4c", 0, 0.25, 0.62], ["H", "4c", 0.1, 0.25, 0.56], ["H", "4c", 0.379, 0.25, 0.345], ["H", "8d", 0.1, 0.1511, 0.66], ["H", "8d", 0.136, 0.6377, 0.95], ["H", "8d", 0.185, 0.1426, 0.383], ["S", "4c", 0.213, 0.25, 0.8863], ["S", "4c", 0.421, 0.25, 0.1353], ["S", "8d", 0.127, 0.5031, 0.1454]]}}, "values": {"formation_energy_eV_per_atom": -0.378, "energy_above_hull_meV_per_atom": 69, "cohesive_energy_eV_per_atom": 3.68, "band_gap_eV": 2.12, "gap_is_direct": true, "least_direct_gap_eV": 2.12, "density_g_per_cm3": 2.85, "volume_Å3_per_atom": 12.46, "magnetic_order": "none", "formation_energy_with_spin_orbit_eV_per_atom": -0.375, "band_gap_with_spin_orbit_eV": 2.11, "least_direct_gap_with_spin_orbit_eV": 2.11, "dimensions_of_bonding": 0, "is_polar": false, "nearest_neighbours_Å": {"N–H": 1.02, "W–S": 2.18}, "neighbours": {"W": "4 S (2 at 2.18, 1 at 2.20 and 1 at 2.21 Å) [WS₄ tetrahedron]", "N1": "4 H (2 at 1.02, 1 at 1.03 and 1 at 1.04 Å)", "N2": "2 H at 1.02 Å (106° apart) and 1 N at 1.44 Å", "N3": "3 H (2 at 1.03 and 1 at 1.04 Å) and 1 N at 1.44 Å", "H1 and H4": "1 N at 1.02 to 1.03 Å, facing 1 S at 2.54 to 2.68 Å (N–H···S 137 to 168°)", "H2": "1 N at 1.04 Å, facing 1 N at 1.93 Å (N–H···N 178°)", "H3": "1 N at 1.04 Å, facing 1 S at 2.22 Å (N–H···S 164°)", "H5": "1 N at 1.03 Å, facing 1 S at 2.34 Å (N–H···S 142°)", "H6": "1 N at 1.02 Å, facing 1 S at 2.80 Å (N–H···S 145°)", "S1, S2 and S3": "1 W at 2.18 to 2.21 Å"}, "lowest_mixture_of_other_formulas": [{"formula": "(NH4)2WS4", "space_group": "Pnma", "share_of_atoms": 0.772, "formation_energy_eV_per_atom": -0.471, "structure_is_from": "the Materials Project"}, {"formula": "(NH4)2S", "space_group": "Fm-3m", "share_of_atoms": 0.162, "formation_energy_eV_per_atom": -0.377, "structure_is_from": "OQMD"}, {"formula": "N2", "space_group": "P4_2/mnm", "share_of_atoms": 0.044, "formation_energy_eV_per_atom": -0.047, "structure_is_from": "the Materials Project"}, {"formula": "WS2", "space_group": "P6_3/mmc", "share_of_atoms": 0.022, "formation_energy_eV_per_atom": -0.916, "structure_is_from": "the Materials Project"}], "energy_above_that_mixture_meV_per_atom": 69}, "measured": ["Measured at 298 K: a = 10.535 Å, b = 7.076 Å and c = 11.760 Å (Mangelsen et al., Dalton Transactions, 2018; COD 7048271). The relaxed volume is 3.3% smaller. In the measured cell, the relaxed fractional coordinates put every atom but H within 0.12 Å of its measured place, and every H within 0.37 Å. A measured place of H is often rough, above all where it was found with X-rays, which hardly see H and put it too near the atom that it is bonded to.", "Measured: volume 12.89 Å³/atom (298 K, diffraction)."], "notes_on_the_results": {"notes": ["DFT reaches this structure both by itself and after a learned potential has taken the relaxation's first steps. No distortion of lower symmetry was looked for, except any that an order of spins or orbitals brings, so the crystal may be unstable against one.", "The strongest bonds, judged by their lengths, form separate N₂H₅, WS₄ and NH₄ groups, and the shortest contact between those is N–H at 1.93 Å. Between atoms other than H it is N–N at 2.97 Å.", "The formation energy is relative to bcc W, N₂ molecules, H₂ molecules and orthorhombic S₈.", "The relaxed crystal is itself among the listed phases, and the Materials Project or the COD lists a sample in its space group.", "No moments survive from a start with parallel spins.", "The band gap is direct, at Γ."]}, "run_times": {"relaxation_and_ground_state": ["The learned potential PET-MAD, first guess at the structure, which DFT may not use (68 atoms): 35 s on 4 vCPUs (AMD EPYC).", "r²SCAN+rVV10 single point, 3 runs (68 atoms, 12 k-points): from 10 s to 21 s (spin-polarised) on 16 vCPUs (Intel Xeon), summing to 48 s.", "r²SCAN+rVV10 relaxation, 3 runs (68 atoms): from 13 s (54 k-points, 2 steps) to 34 s (12 k-points, 9 steps) on 16 vCPUs, summing to 81 s.", "r²SCAN+rVV10 single point with band energies, 2 runs (68 atoms, 12 k-points): 6 s (bands at 4 k-points) and 13 s (bands at 45 k-points) on 16 vCPUs (AMD EPYC).", "r²SCAN+rVV10+SOC single point with band energies (68 atoms, 12 k-points, bands at 11 k-points): 61 s on 16 vCPUs (Intel Xeon).", "Together these used 58 vCPU-minutes."]}}